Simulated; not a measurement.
{"series": "Core levels after a step on hydroxylated α-Al₂O₃(0001), with 15.3 bridging OH per nm²: SiCl₄ loses one Cl after another, the first as it arrives from the gas", "what_changes": "the number of ligands already lost", "about": "These values are gathered from the members' own records, and the series may have further members that aren't given here. A pair of members is compared in the methods that have both. The methods disagree on it if two put it in opposite orders, each by more than any stated margin, and it's otherwise too close to tell if one is within that margin. Signs are counted likewise. A percentage is null where the mean size is within the margin. Agreement between methods doesn't show that they're right.", "quantities": [{"quantity": "Si 2p3/2 binding energy from the clean face's vacuum level, in eV", "methods_and_checks": ["Plane-wave PAW DFT in VASP 6.6.1, as the difference of total energies with and without a core hole, corrected on a surface for the hole's periodic images. Each functional takes the same structure, which r²SCAN+rVV10 in our DFT code relaxed, mostly from a learned potential's proposal. Each element's binding energies are tied to one measured line, so the functionals' agreement on their size shows little, and it's their changes between members that test them. The runs have a frozen core, and on our test molecules r²SCAN's 2p shifts of Al, Si, P and S were on average 6 to 7% larger than all-electron PySCF's, by up to 0.6 eV, and some metals' were off by as large a share or more. A small shift whose initial- and final-state parts nearly cancel can be off by a larger one. A member with unlike atoms of an element gives the sort that its note names. Unless the quantity names an element, that atom can be of another element from one member to the next, as the one that binds comes first. Outside metals each face has its own zero, its vacuum level, so a change of binding energy between faces includes that of their potentials, and spectra wouldn't show it as it stands. Members can differ in their site and coverage, and their own records have the known errors."], "members": [{"member": "0", "note": "2p3/2 of Si in Cl3Si, bonded to 3 Cl, and to O of the surface; its sort is unchecked against measurements", "r²SCAN": 107.77, "HSE06": 107.83, "PBEsol": 107.55}, {"member": "1", "note": "2p3/2 of Si in Cl2Si, bonded to 2 Cl, and to 3 O of the surface; its sort is unchecked against measurements", "r²SCAN": 106.96, "HSE06": 107.02, "PBEsol": 106.73}], "agreement": {"margin": 0.1, "all methods": {"on_each_member's_sign": {"agree": 2, "disagree": 0}, "on_each_pair's_order": {"agree": 1, "disagree": 0}}, "HSE06 against r²SCAN": {"on_each_member's_sign": {"agree": 2, "disagree": 0}, "on_each_pair's_order": {"agree": 1, "disagree": 0}, "mean_difference": 0.06, "mean_absolute_difference_as_percent_of_the_mean_size": 0.1, "mean_absolute_difference_in_changes_between_members_as_percent_of_their_mean_size": 0.0}, "PBEsol against r²SCAN": {"on_each_member's_sign": {"agree": 2, "disagree": 0}, "on_each_pair's_order": {"agree": 1, "disagree": 0}, "mean_difference": -0.225, "mean_absolute_difference_as_percent_of_the_mean_size": 0.2, "mean_absolute_difference_in_changes_between_members_as_percent_of_their_mean_size": 1.2}}}, {"quantity": "Cl 2p3/2 binding energy from the clean face's vacuum level, in eV", "methods_and_checks": ["Plane-wave PAW DFT in VASP 6.6.1, as the difference of total energies with and without a core hole, corrected on a surface for the hole's periodic images. Each functional takes the same structure, which r²SCAN+rVV10 in our DFT code relaxed, mostly from a learned potential's proposal. Each element's binding energies are tied to one measured line, so the functionals' agreement on their size shows little, and it's their changes between members that test them. The runs have a frozen core, and on our test molecules r²SCAN's 2p shifts of Al, Si, P and S were on average 6 to 7% larger than all-electron PySCF's, by up to 0.6 eV, and some metals' were off by as large a share or more. A small shift whose initial- and final-state parts nearly cancel can be off by a larger one. A member with unlike atoms of an element gives the sort that its note names. Unless the quantity names an element, that atom can be of another element from one member to the next, as the one that binds comes first. Outside metals each face has its own zero, its vacuum level, so a change of binding energy between faces includes that of their potentials, and spectra wouldn't show it as it stands. Members can differ in their site and coverage, and their own records have the known errors."], "members": [{"member": "0", "note": "2p3/2 of Cl in Cl3Si, bonded to Si; its sort is unchecked against measurements", "r²SCAN": 204.63, "HSE06": 204.62, "PBEsol": 204.6}, {"member": "1", "note": "2p3/2 of Cl in Cl2Si, bonded to Si; the mean of 1 at 202.64 and 1 at 203.40 in r²SCAN; its sort is unchecked against measurements", "r²SCAN": 203.02, "HSE06": 202.98, "PBEsol": 203.05}], "agreement": {"margin": 0.1, "all methods": {"on_each_member's_sign": {"agree": 2, "disagree": 0}, "on_each_pair's_order": {"agree": 1, "disagree": 0}}, "HSE06 against r²SCAN": {"on_each_member's_sign": {"agree": 2, "disagree": 0}, "on_each_pair's_order": {"agree": 1, "disagree": 0}, "mean_difference": -0.025, "mean_absolute_difference_as_percent_of_the_mean_size": 0.0, "mean_absolute_difference_in_changes_between_members_as_percent_of_their_mean_size": 1.9}, "PBEsol against r²SCAN": {"on_each_member's_sign": {"agree": 2, "disagree": 0}, "on_each_pair's_order": {"agree": 1, "disagree": 0}, "mean_difference": 0.0, "mean_absolute_difference_as_percent_of_the_mean_size": 0.0, "mean_absolute_difference_in_changes_between_members_as_percent_of_their_mean_size": 3.7}}}, {"quantity": "shift from the substrate's own line, of a surface atom that the species has changed, in eV", "methods_and_checks": ["Plane-wave PAW DFT in VASP 6.6.1, as the difference of total energies with and without a core hole, corrected on a surface for the hole's periodic images. Each functional takes the same structure, which r²SCAN+rVV10 in our DFT code relaxed, mostly from a learned potential's proposal. Each element's binding energies are tied to one measured line, so the functionals' agreement on their size shows little, and it's their changes between members that test them. The runs have a frozen core, and on our test molecules r²SCAN's 2p shifts of Al, Si, P and S were on average 6 to 7% larger than all-electron PySCF's, by up to 0.6 eV, and some metals' were off by as large a share or more. A small shift whose initial- and final-state parts nearly cancel can be off by a larger one. A member with unlike atoms of an element gives the sort that its note names. Unless the quantity names an element, that atom can be of another element from one member to the next, as the one that binds comes first. Outside metals each face has its own zero, its vacuum level, so a change of binding energy between faces includes that of their potentials, and spectra wouldn't show it as it stands. Members can differ in their site and coverage, and their own records have the known errors."], "members": [{"member": "0", "note": "1s of surface O bonded to Al, and to Si of the species; its sort is unchecked against measurements", "r²SCAN": 1.29, "HSE06": 1.28, "PBEsol": 1.24}, {"member": "1", "note": "1s of surface O bonded to 2 Al, and to Si of the species; its sort is unchecked against measurements", "r²SCAN": 0.71, "HSE06": 0.71, "PBEsol": 0.67}], "agreement": {"margin": 0.1, "all methods": {"on_each_member's_sign": {"agree": 2, "disagree": 0}, "on_each_pair's_order": {"agree": 1, "disagree": 0}}, "HSE06 against r²SCAN": {"on_each_member's_sign": {"agree": 2, "disagree": 0}, "on_each_pair's_order": {"agree": 1, "disagree": 0}, "mean_difference": -0.005, "mean_absolute_difference_as_percent_of_the_mean_size": 0.5, "mean_absolute_difference_in_changes_between_members_as_percent_of_their_mean_size": 1.7}, "PBEsol against r²SCAN": {"on_each_member's_sign": {"agree": 2, "disagree": 0}, "on_each_pair's_order": {"agree": 1, "disagree": 0}, "mean_difference": -0.045, "mean_absolute_difference_as_percent_of_the_mean_size": 4.5, "mean_absolute_difference_in_changes_between_members_as_percent_of_their_mean_size": 1.7}}}]}